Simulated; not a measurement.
{"formula": "GdTa0.75Nb0.25O4", "space_group": "C2/c", "property": "random alloy", "of": {"alloy": "GdTa1-xNbxO4", "x": 0.25}, "method": {"name": "r²SCAN on a special quasirandom cell of 96 atoms, at 0 K and without the entropy of mixing; the gap is HSE06's without spin–orbit coupling, from that cell's highest filled level to its lowest empty one", "program": "The DFT code, and icet 4.0 for the arrangement", "known_error": "In our tests on 35 oxides of early transition metals to which it gave over 4 eV, HSE06's gap was always wider than the measured one, mostly an edge of absorption, by 1.0 eV on average."}, "notes": ["The gap is that of one small arrangement, whose outermost levels may lie on a few atoms, so it can differ in a larger cell.", "In our tests two codes' mixing energies differed by up to 1.3 meV per atom, which here would be 0.04 eV in the interaction parameter.", "r²SCAN can choose the wrong magnetic order for an end member, or give one to a crystal that really has none.", "The cell holds only 4 Nb atoms, so it is a rough stand-in for a random alloy.", "The distances are means over each shared site's 4 nearest atoms."], "structure": {"cell": {"a": 7.07, "b": 11.096, "c": 5.094, "beta": 130.58}, "sites": [["Gd", "4e", 0, 0.131, 0.25], [{"Ta": 0.75, "Nb": 0.25}, "4e", 0, 0.6019, 0.25], ["O", "8f", 0.155, 0.2916, 0.6606], ["O", "8f", 0.2405, 0.4683, 0.2055]], "relaxed_in": "r²SCAN", "starting_structure": "one between the relaxed GdTaO4 and GdNbO4, both begun in the structure of GdTaO4, which is a calculated one from the Materials Project"}, "values": {"band_gap_eV": 5.41, "mixing_energy_meV_per_atom": 0.3, "interaction_parameter_eV_per_shared_site": 0.008, "formation_energy_eV_per_atom": -3.483, "net_spin_moment_μB_per_atom": 0.0, "mean_sizes_of_spin_moments_in_atomic_spheres_μB": {"Gd": 6.87}, "density_g_per_cm3": 8.32, "volume_Å3_per_atom": 12.65, "volume_above_vegards_law_percent": 0.0, "mean_nearest_neighbour_distances_Å": {"Ta–O": 1.9, "Nb–O": 1.89}}, "ground_state": {"method": "r²SCAN", "program": "dft", "energy_above_hull_meV_per_atom": 4}, "notes_on_the_results": {"notes": ["Among measured and predicted phases the hull is of GdTaO4 (P2/c) and GdNbO4 (C2/c), and lies 4 meV per atom below the end members in this structure, from which the mixing energy is taken.", "The cell's spins were started in the antiferromagnetic order that was found for GdTaO4. No other start was tried, so a lower state may exist, and a real alloy's spins may be disordered. The mixing energy is taken from each end member's own lowest state, which for GdNbO4 is antiferromagnetic.", "The structure is the supercell's average, in GdTaO4's symmetry, and the atoms lie up to 0.04 Å from its sites. A learned potential took the relaxation's first steps, and DFT finished it.", "The formation energy is relative to ferromagnetic hcp Gd, bcc Nb, bcc Ta and O₂ molecules."]}, "run_times": {"this_property": ["r²SCAN single point, 8 runs (spin-polarised): from 6 s (12 atoms, 60 k-points) to 31 s (12 atoms, 288 k-points) on 4 vCPUs (AMD EPYC), summing to 2.1 min.", "r²SCAN single point, 7 runs (spin-polarised): from 7 s to 9 s (both of those: 24 atoms, 30 k-points, light settings) on 16 vCPUs (AMD EPYC), summing to 55 s.", "r²SCAN relaxation (12 atoms, 60 k-points, spin-polarised, 6 steps): 34 s on 4 vCPUs (Intel Xeon Platinum 8488C).", "r²SCAN single point with band energies, 4 runs (12 atoms, spin-polarised): from 13 s (45 k-points, bands at 13 k-points) to 1.9 min (288 k-points, bands at 27 k-points) on 4 vCPUs, summing to 3.7 min.", "r²SCAN+SOC single point with band energies (12 atoms, 45 k-points, bands at 13 k-points): 3.8 min on 4 vCPUs (Intel Xeon 6975P-C).", "The learned potential PET-OMat, first guess at the structure, which DFT may not use (12 atoms): 6 s on 4 vCPUs (AMD EPYC).", "r²SCAN single point, 7 runs (spin-polarised): from 12 s (12 atoms, 60 k-points, light settings) to 25 s (24 atoms, 30 k-points, light settings) on 4 vCPUs (Intel Xeon), summing to 2.1 min.", "r²SCAN single point, 9 runs (spin-polarised): from 8 s (24 atoms, 30 k-points, light settings) to 9.7 min (96 atoms, 48 k-points) on 16 vCPUs (Intel Xeon), summing to 11 min.", "r²SCAN relaxation, 2 runs (spin-polarised): 14 s (12 atoms, 60 k-points, 7 steps) and 2.5 min (96 atoms, 8 k-points, 5 steps) on 16 vCPUs (Intel Xeon).", "r²SCAN single point with band energies, 6 runs (spin-polarised): from 25 s (12 atoms, 256 k-points, bands at 27 k-points) to 26 min (96 atoms, 48 k-points, bands at 49 k-points) on 16 vCPUs, summing to 47 min.", "The learned potential PET-OMat, relaxations of the shaken end members, with the choice of their supercell (96 atoms): 45 s on 4 vCPUs (AMD EPYC).", "icet and the learned potential PET-OMat, search for a special quasirandom structure, and its relaxation to start DFT from (96 atoms): 52 s on 4 vCPUs (AMD EPYC).", "HSE06 single point with band energies (96 atoms, 4 k-points, bands at 2 k-points, spin-polarised): 5.0 min on 32 vCPUs (Intel Xeon).", "Together these used 20 vCPU-hours.", "Of these, the runs added for a random alloy's supercell (methods run: r²SCAN, a learned potential, HSE06) used 20 vCPU-hours.", "A calculation may also rest on runs that weren't added for it.", "Its runs, timed or not, include those on its pure end members."]}}